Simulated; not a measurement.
{"formula": "NaPd5As2", "space_group": "Immm", "property": "relaxed structure and formation energy", "method": {"name": "r²SCAN", "program": "dft", "known_error": "On compounds other than oxides and halides in our tests, it missed measured formation enthalpies by 0.06 eV per atom and volumes by 1.6% on average. Its competing phases and elements may have used any of our builds. Put on one zero, their energies agreed within 0.13 meV per atom in nine of ten, but about one magnetic run in fifty ended in another state."}, "notes": ["A learned potential took the relaxation's first steps, and DFT finished it. No distortion of lower symmetry was looked for, except any that an order of spins or orbitals brings, so the crystal may be unstable against one.", "The hull is built from a list of measured and predicted phases of these elements, in the same method. Most of those were relaxed by a learned potential and then loosely by DFT, which in a few left the potential's cell as it was.", "In our tests the cohesive energies of 22 transition metals missed by 0.4 eV per atom on average, and a compound carries its elements' errors in proportion.", "The states at the Fermi level are averaged over about 0.1 eV.", "A label such as Pd1 counts that element's sites, in the structure's order.", "The formation energy is relative to bcc Na, fcc Pd (ferromagnetic in r²SCAN, unlike the real metal; the moments lower that metal by about 10 meV per Pd atom) and black As (not its usual form).", "Our list of phases has no other structure of this formula, so none was compared."], "values": {"formation_energy_eV_per_atom": -0.418, "energy_above_hull_meV_per_atom": 15, "cohesive_energy_eV_per_atom": 3.83, "band_gap_eV": 0.0, "states_at_fermi_level_per_eV_per_atom": 0.43, "unenhanced_sommerfeld_coefficient_mJ_per_K2_per_mol_of_atoms": 1.01, "density_g_per_cm3": 8.45, "volume_Å3_per_atom": 17.31, "magnetic_order": "none", "dimensions_of_bonding": 3, "is_polar": false, "nearest_neighbours_Å": {"Pd–As": 2.42, "Na–As": 3.1}, "neighbours": {"Na": "4 As at 3.10 Å [NaAs₄ square, angles 80 to 100°]", "Pd1": "2 As at 2.42 Å (180° apart) and 8 Pd at 2.83 Å", "Pd2": "3 As (1 at 2.42 and 2 at 2.61 Å) and 6 Pd at 2.79 to 2.92 Å", "As": "7 Pd (3 at 2.42 and 4 at 2.61 Å) and 2 Na at 3.10 Å"}, "shortest_distances_of_other_pairs_Å": {"Na–Pd": 3.33, "Na–Na": 3.97}, "lowest_mixture_of_other_formulas": [{"formula": "NaPd4As2", "space_group": "P4_2/mnm", "share_of_atoms": 0.438, "formation_energy_eV_per_atom": -0.467, "structure_is_from": "Alexandria"}, {"formula": "Pd3As", "space_group": "I-4", "share_of_atoms": 0.375, "formation_energy_eV_per_atom": -0.368, "structure_is_from": "the Materials Project"}, {"formula": "Na2Pd3As", "space_group": "R-3m", "share_of_atoms": 0.188, "formation_energy_eV_per_atom": -0.484, "structure_is_from": "OQMD"}], "energy_above_that_mixture_meV_per_atom": 15}, "structure": {"cell": {"a": 3.97, "b": 7.261, "c": 9.609}, "sites": [["Na", "2a", 0, 0, 0], ["Pd", "2d", 0.5, 0, 0.5], ["Pd", "8l", 0, 0.1922, 0.3481], ["As", "4j", 0.5, 0, 0.2481]], "relaxed_in": "r²SCAN", "before_relaxation": {"source": "a calculated one from the Alexandria database", "space_group": "Immm", "cell": {"a": 3.984, "b": 7.321, "c": 9.772}, "sites": [["Na", "2a", 0, 0, 0], ["Pd", "2d", 0.5, 0, 0.5], ["Pd", "8l", 0, 0.1936, 0.349], ["As", "4j", 0.5, 0, 0.2496]]}}, "notes_on_the_results": {"notes": ["Through its 4 As, Na shares edges with 2 Na and 4 Pd, and corners with 20 Pd. Through its 2 As, Pd1 shares corners with 4 Na and 12 Pd (Pd–As–Pd 68 to 112°). Through its 3 As, Pd2 shares edges with 1 Na and 3 Pd, and corners with 4 Na and 12 Pd (Pd–As–Pd 68 to 137°).", "The relaxed crystal is itself among the listed phases, one from Alexandria.", "No lower state came from starting with parallel spins."]}, "run_times": {"relaxation_and_ground_state": ["The learned potential PET-MAD, first guess at the structure, which DFT may not use (8 atoms): 12 s on 4 vCPUs (AMD EPYC).", "r²SCAN single point, 5 runs (8 atoms): from 11 s (288 k-points, spin-polarised, light settings) to 28 s (640 k-points) on 4 vCPUs (Intel Xeon), summing to 79 s.", "r²SCAN relaxation (8 atoms, 288 k-points, 6 steps): 8 s on 16 vCPUs (Intel Xeon).", "r²SCAN single point with band energies (8 atoms, 320 k-points, bands at 286 k-points): 17 s on 16 vCPUs (Intel Xeon).", "Together these used 13 vCPU-minutes."]}}